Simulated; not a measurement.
{"formula": "Li8LuO6", "space_group": "R-3", "property": "Bader charges", "method": {"name": "r²SCAN, with Bader's analysis of the density", "program": "our DFT code", "known_error": "In our tests on over 100 crystals, our DFT code's and VASP's mean charges of an element differed by 0.01 e in the median, and by about 0.3 e at most, in perchlorates, where our DFT code's match a calculation with all the electrons."}, "notes": ["A Bader charge is not an oxidation state: in a salt it's usually smaller, and in an alloy it also counts how the atoms share the space.", "Our own script averages the atoms' charges, and gives any maximum of the density on a bond between two like atoms of a non-metal or metalloid to those atoms.", "Electrons between the atoms, as in an electride, count as an atom's unless the density has a maximum there.", "The remaining notes are on the crystal's structure and ground state.", "r²SCAN can give a metal moments that are too large, or that the real one lacks, and can choose the wrong order."], "caution": "The crystal's structure or ground state is in some doubt; see the notes after the results.", "values": {"mean_charges_e": {"Li": 0.88, "Lu": 2.17, "O": -1.53}, "mean_basin_volumes_Å3": {"Li": 2.9, "Lu": 11.2, "O": 17.0}}, "structure": {"cell": {"a": 5.499, "c": 15.654}, "sites": [["Li", "6c", 0, 0, 0.3471], ["Li", "18f", 0.0178, 0.3692, 0.878], ["Lu", "3a", 0, 0, 0], ["O", "18f", 0.0094, 0.3552, 0.7504]], "relaxed_in": "r²SCAN", "starting_structure": "a calculated one from the Open Quantum Materials Database"}, "ground_state": {"method": "r²SCAN", "program": "our DFT code", "energy_above_hull_meV_per_atom": 59, "magnetic_order": "ferromagnetic"}, "notes_on_the_results": {"notes": ["The remaining notes are on the crystal's structure and ground state.", "The ground state's Fermi level lies about 0.3 eV below a gap of about 6.0 eV, with 1 hole between them for every 15 atoms. The crystal's carriers and moments are those of holes in its anions' p bands. A functional without exact exchange spreads such holes too far, and so can a hybrid on the same symmetric structure. A real crystal would probably trap them, on single anions or in bonds between two, and not be a magnetic metal."]}, "run_times": {"this_property": ["Our DFT code, r²SCAN single point with Bader charges (15 atoms, 9×9×9 k-mesh, spin-polarised): 40 s on 16 vCPUs (Intel Xeon)."]}}